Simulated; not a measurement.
{"material": "amorphous SiO₂/largely crystalline HfO₂ with an oxide layer of 50% Ca and 50% V", "family": "dipole layers between amorphous silica and largely crystalline hafnia", "design": {"dopant": "V", "codopant": "Ca", "share": 50}, "added_cations_1e14_per_cm2": {"Ca": 3.63, "V": 3.63}, "method": "Learned potentials made this structure. NEP89 quenched the two films, and PET-MAD relaxed them, and then, with every mass set to 25 u, melted the middle of the stack at 5000 K, held it at 3200 K for 4.5 ps, cooled it to 1400 K in 9 ps and then to 100 K, and relaxed it. r²SCAN at 500 eV (PAW, Γ point, dipole correction) then relaxed it for up to 12 steps, towards 0.12 eV/Å. Atoms tagged 0 stayed where the potentials put them, and those tagged 2 moved as one body. The undoped stacks' and crystalline oxides' values were calculated beforehand in the DFT code, with the same PAW files. A threshold shift is the vacuum step of a blank, which is the same stack with a layer of HfO₂, less this stack's.", "check_against_measurements": "This method missed its check: for six elements, differences between mean shifts were 0.32 V off, where 0.25 was allowed and predicting no change gives 0.44. That supports a large change's direction, and not its size. The other quantities are unchecked. No measured shift was compared for Ca. No measured shift was compared for V.", "limits": "There is no silicon channel, gate metal or fixed charge, and the layer was put at the interface by hand. The potentials have no explicit long-range electrostatics. PET-MAD's energies favour large dipoles more than r²SCAN's do, so it probably exaggerates differences between layers. The slab's free faces can set its gap. The melt's height is fixed by an assumed volume for each oxide, which the added thickness mostly repeats.", "note": "This is one small glass. Its step scatters from glass to glass by 0.6 to 1.2 V, depending on the layer, so only the mean of many is a prediction. A state's shares are as the DFT code divides it among the atoms, and another division would give other shares.", "zero_of_the_shifts": "The blank only adds HfO₂ to HfO₂, which should shift nothing, yet its vacuum step lies 0.26 ± 0.05 V from that of the stack with no layer, for an unknown cause. So the zero of these shifts is unsure by about that much, and those from the blank were mostly more negative than the measured ones.", "threshold_shift_of_all_cells_V": {"mean": -0.454, "standard_error": 0.074, "cells": 126, "mean_from_the_stack_with_no_layer": -0.197}, "r2SCAN": {"vacuum_step_hafnia_less_silica_eV": -1.642, "slab_gap_eV": 2.466, "highest_filled_state_shares": {"O": 0.94, "Si": 0.04, "Hf": 0.0, "V": 0.0, "Ca": 0.02}, "lowest_empty_state_shares": {"O": 0.28, "Si": 0.0, "Hf": 0.02, "V": 0.69, "Ca": 0.0}, "threshold_shift_V": -0.282, "largest_force_left_eV_per_angstrom": 0.067, "dopants": {"Ca": {"effective_coordination_number": 4.78, "oxygen_bond_angstrom": 2.327, "share_of_its_oxygens_on_Si": 0.63, "share_of_its_oxygens_on_Hf": 0.16}, "V": {"effective_coordination_number": 3.76, "oxygen_bond_angstrom": 1.7, "share_of_its_oxygens_on_Si": 0.31, "share_of_its_oxygens_on_Hf": 0.44}}, "Si_O_Si_bridges": 44, "oxygens_on_one_Si": 9, "O_O_bonds": 0}, "structure_from_the_learned_potentials": {"cell_angstrom": [10.5, 10.5, 29.0], "elements": "O O O O O Si O Si O O O O Si O Si O Si O Si O O O O Si O Si Si Si O Si O O O Si O Si Si O Si Si O O Si O O Si O Si O O O O O O O Si Si O O O O Si O O O O O O Si O O Si O O O O Hf O Hf Hf Hf Hf O O O O O O O Hf O O O O O O Hf O Hf Hf O O O O O O Hf O O O O Hf O Hf O O O Hf O Hf O O O O Hf O O O O O Hf Hf Hf O O Hf Hf O O Hf O Hf Hf Hf O O V O V Ca O O O O V O O V O Ca O O O Ca Ca O", "tags": "1110100010101001100111111110100100011111110100100011001110100000010000101121112222212122212111212212111121221121212122222211221222121111121121121111111111111111111111", "positions_angstrom": [[3.132, 2.0, 9.688], [2.627, 7.59, 9.684], [6.251, 5.207, 11.163], [7.817, 4.798, 7.913], [1.223, 5.782, 10.715], [1.522, 1.25, 6.162], [5.402, 3.393, 7.656], [4.64, 0.647, 6.293], [5.488, 1.326, 13.294], [2.52, 8.545, 5.342], [4.163, 4.653, 9.67], [1.077, 5.396, 6.643], [4.182, 0.812, 9.304], [9.558, 6.74, 7.874], [8.636, 4.002, 6.756], [0.648, 3.094, 9.576], [2.39, 6.878, 11.123], [3.071, 0.876, 6.048], [10.462, 2.067, 8.515], [1.691, 7.839, 12.149], [9.432, 9.947, 11.837], [7.788, 6.858, 9.842], [0.794, 1.119, 11.231], [0.466, 4.316, 10.679], [9.576, 0.982, 9.357], [8.956, 9.743, 13.422], [4.62, 0.597, 12.111], [1.106, 8.886, 6.059], [0.517, 5.498, 18.228], [4.436, 5.568, 5.661], [0.708, 10.421, 5.599], [10.182, 4.013, 12.096], [4.964, 9.688, 5.659], [10.241, 6.297, 6.454], [1.336, 2.779, 5.556], [6.016, 8.745, 13.207], [4.632, 4.871, 11.181], [3.11, 1.139, 12.132], [2.175, 1.982, 11.056], [9.678, 0.949, 11.032], [3.725, 6.117, 11.713], [9.575, 5.006, 9.852], [2.011, 4.146, 6.189], [8.558, 1.839, 11.659], [1.316, 8.785, 7.686], [4.153, 4.334, 8.14], [1.938, 3.52, 11.522], [5.995, 3.208, 6.131], [0.04, 7.7, 5.676], [4.352, 5.691, 7.281], [8.554, 6.004, 12.208], [5.28, 8.148, 14.52], [7.597, 3.036, 6.026], [9.241, 5.176, 5.787], [3.126, 10.083, 9.366], [9.223, 4.748, 13.117], [7.25, 6.45, 11.342], [9.753, 3.099, 7.497], [6.566, 7.67, 12.106], [5.626, 4.54, 5.267], [3.855, 8.33, 7.581], [4.02, 8.399, 5.951], [4.667, 7.1, 5.215], [5.421, 1.825, 5.527], [1.115, 1.322, 7.707], [5.224, 0.805, 10.578], [2.792, 3.655, 7.542], [5.012, 0.698, 7.877], [2.661, 8.774, 8.603], [3.067, 4.83, 5.147], [4.586, 3.622, 12.126], [8.626, 5.834, 8.842], [3.935, 0.374, 18.203], [7.405, 2.917, 18.057], [2.198, 2.103, 23.852], [5.658, 1.522, 16.319], [3.927, 9.66, 19.77], [5.85, 5.661, 20.161], [7.448, 8.5, 23.425], [2.196, 5.914, 22.33], [0.448, 8.501, 23.428], [0.448, 3.25, 23.427], [7.448, 7.027, 22.037], [0.443, 2.552, 18.432], [0.447, 9.752, 21.843], [7.38, 0.376, 18.292], [0.448, 1.779, 22.037], [5.699, 7.355, 23.851], [0.448, 4.502, 21.844], [5.9, 6.721, 18.389], [9.196, 9.794, 23.798], [3.333, 2.299, 14.891], [2.144, 5.641, 20.219], [5.697, 3.11, 19.903], [9.197, 2.103, 23.851], [3.949, 2.943, 18.081], [3.948, 8.5, 23.428], [7.447, 1.778, 22.037], [7.392, 9.463, 19.679], [5.697, 5.914, 22.329], [9.254, 0.393, 20.156], [2.286, 3.133, 19.944], [3.291, 7.694, 16.847], [5.567, 6.237, 16.431], [2.197, 7.354, 23.853], [7.524, 8.013, 18.211], [5.697, 0.665, 22.327], [9.198, 7.353, 23.853], [3.433, 5.974, 14.756], [2.401, 8.364, 19.764], [3.946, 4.5, 21.846], [0.377, 9.506, 19.689], [7.447, 9.751, 21.841], [2.136, 6.802, 18.486], [3.946, 9.75, 21.844], [7.582, 5.503, 18.122], [2.195, 9.795, 23.801], [2.197, 0.665, 22.328], [0.448, 7.028, 22.038], [9.198, 0.665, 22.326], [5.698, 2.104, 23.852], [5.697, 4.546, 23.803], [4.841, 9.534, 12.431], [9.212, 5.64, 20.173], [7.448, 3.25, 23.428], [3.948, 1.778, 22.038], [9.498, 8.219, 13.661], [3.947, 7.027, 22.041], [7.445, 4.501, 21.844], [2.195, 4.545, 23.804], [5.679, 1.651, 18.377], [9.198, 5.914, 22.328], [9.271, 6.916, 18.527], [0.49, 8.041, 18.323], [5.678, 0.385, 20.194], [2.335, 1.769, 18.357], [3.976, 4.262, 19.737], [9.197, 4.543, 23.801], [8.147, 3.876, 13.863], [9.031, 1.702, 18.524], [5.698, 9.796, 23.8], [0.466, 4.164, 19.754], [7.453, 4.229, 19.735], [3.948, 3.25, 23.429], [3.968, 5.802, 18.45], [9.183, 8.378, 20.014], [4.964, 2.14, 14.875], [9.642, 7.179, 16.444], [4.306, 7.063, 15.586], [6.82, 2.934, 12.33], [9.402, 1.99, 16.399], [10.185, 10.456, 17.773], [5.457, 8.396, 19.5], [9.123, 3.113, 20.011], [9.247, 6.909, 14.865], [9.765, 0.068, 14.568], [5.534, 3.694, 14.714], [10.395, 0.685, 16.164], [7.708, 6.43, 14.887], [2.906, 4.1, 13.543], [2.026, 0.426, 19.989], [7.333, 9.673, 13.583], [10.18, 5.545, 14.211], [10.192, 7.685, 11.459], [7.258, 4.339, 15.959], [1.478, 1.178, 16.381]]}, "structure_after_r2SCAN": {"cell_angstrom": [10.5, 10.5, 29.0], "elements": "O O O O O Si O Si O O O O Si O Si O Si O Si O O O O Si O Si Si Si O Si O O O Si O Si Si O Si Si O O Si O O Si O Si O O O O O O O Si Si O O O O Si O O O O O O Si O O Si O O O O Hf O Hf Hf Hf Hf O O O O O O O Hf O O O O O O Hf O Hf Hf O O O O O O Hf O O O O Hf O Hf O O O Hf O Hf O O O O Hf O O O O O Hf Hf Hf O O Hf Hf O O Hf O Hf Hf Hf O O V O V Ca O O O O V O O V O Ca O O O Ca Ca O", "tags": "1110100010101001100111111110100100011111110100100011001110100000010000101121112222212122212111212212111121221121212122222211221222121111121121121111111111111111111111", "positions_angstrom": [[3.078, 2.006, 9.65], [2.598, 7.582, 9.67], [6.214, 5.22, 11.168], [7.817, 4.798, 7.913], [1.185, 5.8, 10.751], [1.522, 1.25, 6.162], [5.402, 3.393, 7.656], [4.64, 0.647, 6.293], [5.419, 1.376, 13.273], [2.52, 8.545, 5.342], [4.138, 4.674, 9.662], [1.077, 5.396, 6.643], [4.158, 0.837, 9.286], [9.558, 6.74, 7.874], [8.636, 4.002, 6.756], [0.616, 3.096, 9.591], [2.351, 6.908, 11.121], [3.071, 0.876, 6.048], [10.462, 2.067, 8.515], [1.654, 7.893, 12.124], [9.358, 9.972, 11.763], [7.756, 6.854, 9.815], [0.749, 1.122, 11.218], [0.438, 4.326, 10.7], [9.555, 0.98, 9.323], [8.879, 9.804, 13.347], [4.575, 0.657, 12.068], [1.106, 8.886, 6.059], [0.353, 5.722, 18.116], [4.436, 5.568, 5.661], [0.708, 10.421, 5.599], [10.147, 4.042, 12.123], [4.964, 9.688, 5.659], [10.241, 6.297, 6.454], [1.336, 2.779, 5.556], [5.952, 8.796, 13.12], [4.591, 4.899, 11.173], [3.058, 1.154, 12.088], [2.122, 1.998, 11.021], [9.637, 0.967, 10.989], [3.685, 6.142, 11.71], [9.56, 5.011, 9.862], [2.011, 4.146, 6.189], [8.525, 1.874, 11.606], [1.316, 8.785, 7.686], [4.153, 4.334, 8.14], [1.886, 3.531, 11.512], [5.995, 3.208, 6.131], [0.04, 7.7, 5.676], [4.352, 5.691, 7.281], [8.517, 6.046, 12.183], [5.17, 8.251, 14.426], [7.597, 3.036, 6.026], [9.241, 5.176, 5.787], [3.142, 10.075, 9.376], [9.144, 4.778, 13.102], [7.209, 6.472, 11.314], [9.753, 3.099, 7.497], [6.509, 7.695, 12.056], [5.626, 4.54, 5.267], [3.855, 8.33, 7.581], [4.02, 8.399, 5.951], [4.667, 7.1, 5.215], [5.421, 1.825, 5.527], [1.115, 1.322, 7.707], [5.205, 0.915, 10.555], [2.792, 3.655, 7.542], [5.012, 0.698, 7.877], [2.661, 8.774, 8.603], [3.067, 4.83, 5.147], [4.511, 3.635, 12.091], [8.626, 5.834, 8.842], [3.767, 0.62, 18.098], [7.237, 3.148, 17.957], [2.026, 2.344, 23.74], [5.551, 1.705, 16.248], [3.752, 9.898, 19.66], [5.686, 5.912, 20.049], [7.275, 8.742, 23.313], [2.024, 6.155, 22.218], [0.275, 8.743, 23.316], [0.276, 3.491, 23.315], [7.276, 7.269, 21.925], [0.276, 2.8, 18.303], [0.274, 9.993, 21.731], [7.216, 0.611, 18.202], [0.276, 2.02, 21.926], [5.526, 7.597, 23.739], [0.276, 4.743, 21.733], [5.731, 6.954, 18.272], [9.023, 10.036, 23.687], [3.21, 2.378, 14.811], [1.966, 5.875, 20.108], [5.528, 3.356, 19.808], [9.024, 2.344, 23.739], [3.784, 3.185, 17.968], [3.776, 8.742, 23.317], [7.274, 2.019, 21.925], [7.216, 9.694, 19.567], [5.524, 6.155, 22.217], [9.093, 0.637, 20.048], [2.116, 3.363, 19.831], [3.141, 7.904, 16.731], [5.37, 6.38, 16.337], [2.025, 7.595, 23.742], [7.354, 8.247, 18.104], [5.524, 0.906, 22.215], [9.025, 7.595, 23.741], [3.239, 6.128, 14.677], [2.247, 8.594, 19.64], [3.773, 4.741, 21.734], [0.2, 9.738, 19.587], [7.274, 9.992, 21.73], [1.965, 7.038, 18.37], [3.773, 9.992, 21.732], [7.412, 5.737, 18.011], [2.022, 10.037, 23.69], [2.024, 0.906, 22.216], [0.275, 7.27, 21.926], [9.025, 0.907, 22.214], [5.525, 2.346, 23.74], [5.524, 4.787, 23.692], [4.808, 9.586, 12.307], [9.041, 5.874, 20.068], [7.275, 3.491, 23.316], [3.775, 2.019, 21.927], [9.434, 8.285, 13.588], [3.775, 7.268, 21.929], [7.273, 4.742, 21.732], [2.022, 4.786, 23.692], [5.513, 1.884, 18.298], [9.025, 6.156, 22.217], [9.092, 7.153, 18.434], [0.315, 8.266, 18.237], [5.501, 0.625, 20.088], [2.172, 2.006, 18.244], [3.8, 4.499, 19.627], [9.024, 4.785, 23.689], [8.019, 3.925, 13.798], [8.871, 1.936, 18.407], [5.525, 10.037, 23.689], [0.297, 4.398, 19.64], [7.288, 4.468, 19.627], [3.775, 3.491, 23.317], [3.795, 6.037, 18.358], [9.004, 8.621, 19.913], [4.846, 2.267, 14.797], [9.498, 7.358, 16.36], [4.132, 7.223, 15.479], [6.76, 2.94, 12.234], [9.216, 2.151, 16.276], [10.013, 10.658, 17.685], [5.28, 8.643, 19.366], [8.956, 3.346, 19.895], [9.138, 6.993, 14.798], [9.651, 0.176, 14.478], [5.36, 3.838, 14.612], [10.235, 0.855, 16.066], [7.587, 6.538, 14.797], [2.828, 4.21, 13.508], [1.858, 0.66, 19.88], [7.26, 9.722, 13.506], [10.054, 5.58, 14.234], [10.16, 7.721, 11.417], [7.083, 4.49, 15.866], [1.311, 1.358, 16.29]]}, "run_times": ["melt and quench of 2 cells with the learned potential PET-MAD, 64 runs (166 atoms): 2,355 to 5,177 s each on 4 vCPUs (AMD EPYC, Intel Xeon).", "r²SCAN relaxation, 128 runs (166 atoms): 123 to 894 s each on 16 vCPUs (AMD EPYC, Intel Xeon).", "HSE06 single point, 4 runs (166 atoms): 862 to 1,132 s each on 16 vCPUs (Intel Xeon)."]}